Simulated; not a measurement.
{"formula": "AgVO3", "space_group": "P2_1/m", "property": "effective masses", "method": {"name": "r²SCAN without spin–orbit coupling or phonons, as the bare bands' conductivity masses, averaged over each edge's carriers at 300 K", "program": "The DFT code and BoltzTraP2 26.3.1"}, "notes": ["A carrier's mass is the harmonic mean over directions.", "The distance to the next band is the least at one k-point, among the states within 0.1 eV of the edge.", "The remaining notes are on the crystal's structure and ground state.", "r²SCAN puts Cu's and Ag's filled d levels too high, so such a compound's gap is typically 0.8 to 1.5 eV too narrow, and can close."], "caution": "Some of these results are doubtful; see the notes after them.", "structure": {"cell": {"a": 5.675, "b": 5.189, "c": 5.692, "beta": 109.29}, "sites": [["Ag", "2e", 0.0707, 0.25, 0.2411], ["V", "2e", 0.4496, 0.25, 0.8898], ["O", "2e", 0.3752, 0.25, 0.5892], ["O", "4f", 0.282, 0.508, 0.9783]], "relaxed_in": "r²SCAN", "starting_structure": "a calculated one from the Alexandria database"}, "values": {"electron_mass_mₑ": 1.6, "electron_masses_by_direction_mₑ": {"along b": 1.1, "along a": 1.3, "normal to the ab plane": 3.9}, "electron_density_of_states_mass_mₑ": 1.7, "effective_density_of_conduction_states_at_300_K_per_cm3": 5.4e+19, "conduction_bottom_at": "Γ", "distance_to_the_next_conduction_band_eV": 0.58, "hole_mass_mₑ": 2.8, "hole_masses_by_direction_mₑ": {"along b": 1.6, "at 13° from [10−1]": 3.3, "at 12° from [101]": 7.3}, "hole_density_of_states_mass_mₑ": 3.6, "effective_density_of_valence_states_at_300_K_per_cm3": 1.7e+20, "valence_top_at": "Γ", "distance_to_the_next_valence_band_eV": 0.34}, "ground_state": {"method": "r²SCAN", "program": "dft", "energy_above_hull_meV_per_atom": 58, "magnetic_order": "none"}, "notes_on_the_results": {"notes": ["The gap of these bands, 1.32 eV, is well under HSE06's with spin–orbit coupling, 2.53, so their edges may be other states than the real ones, or have other shapes.", "The remaining notes are on the crystal's structure and ground state.", "The crystal's relaxation moved far from the starting structure.", "The crystal lies 58 meV per atom above another structure of this formula, one from the Materials Project in space group Cm."], "on_the_method": {"known_error": "These bands' gap is far from HSE06's, which our tests don't cover, and a light band's mass can then be off by a factor of two or more."}}, "run_times": {"this_property": ["r²SCAN single point with band energies, 2 runs (10 atoms, 64 k-points): 13 s (bands at 103 k-points) and 16 s (bands at 106 k-points) on 4 vCPUs (AMD EPYC).", "r²SCAN single point with band energies, 3 runs (10 atoms, 64 k-points): from 8 s (bands at 253 k-points) to 9 s (bands at 320 k-points) on 16 vCPUs (AMD EPYC), summing to 25 s.", "BoltzTraP2, band interpolation and Boltzmann transport (10 atoms, 3 bands, 438 irreducible k-points): 8 s on 4 vCPUs (AMD EPYC).", "Together these used 9.1 vCPU-minutes."]}}